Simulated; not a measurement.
{"formula": "La2Mo2O9", "space_group": "P1", "property": "surface energy and band edges", "of": {"face": "(0 1 2)", "terminations": ["O, with half a plane of O at 0.36 Å, O at 0.57 Å, O at 0.72 Å, Mo (out of MoO) at 1.16 Å, half a plane of La at 1.36 Å, O (out of MoO) at 1.52 Å, LaMo (out of La2MoO2) at 1.67 Å, O at 2.06 Å, 2 O (out of 3 O) at 2.60 Å and O at 2.85 Å beneath it as cut", "O (out of 3 O), with O at 0.20 Å, O at 0.39 Å, LaO2 (out of La2MoO2) at 1.02 Å, Mo (out of MoO) at 1.16 Å, half a plane of La at 1.36 Å, O (out of MoO) at 1.50 Å, Mo at 1.58 Å, O at 2.16 Å, half a plane of O at 2.30 Å, O at 2.54 Å and O at 2.98 Å beneath it as cut"]}, "method": {"name": "r²SCAN on a slab", "program": "dft"}, "notes": ["The cut isn't flat, but goes round some atoms.", "The cut breaks 14.6 La–O (2.43 to 3.00 Å) bonds per nm², for the two new faces together.", "The slab's two sides differ, so its energy and stress are their means, and any pair of numbers is in the order of the terminations.", "The slab is bare and stoichiometric. A learned potential (PET-OMat) chose its cut.", "The remaining notes are on the crystal's structure and ground state.", "In a wide-gap oxide of Ti, V, Nb, Ta, Mo or W, the gap in r²SCAN is typically 0 to 15% below the measured edge of absorption, by our tests."], "caution": "Some of these results are doubtful; see the notes after them.", "values": {"mean_surface_energy_J_per_m2": null, "ionisation_energy_eV": null, "electron_affinity_eV": null}, "structure": {"cell": {"a": 7.049, "b": 7.21, "c": 7.323, "alpha": 93.56, "beta": 90.48, "gamma": 88.6}, "sites": [["La", "1a", 0, 0, 0], ["La", "1a", 0.2243, 0.4189, 0.3032], ["La", "1a", 0.5139, 0.2349, 0.8321], ["La", "1a", 0.744, 0.7601, 0.5812], ["Mo", "1a", 0.0463, 0.4173, 0.7728], ["Mo", "1a", 0.1914, 0.9126, 0.4744], ["Mo", "1a", 0.5294, 0.7876, 0.0215], ["Mo", "1a", 0.7017, 0.2966, 0.3609], ["O", "1a", 0.0478, 0.0057, 0.6553], ["O", "1a", 0.1965, 0.3296, 0.9676], ["O", "1a", 0.212, 0.0704, 0.3015], ["O", "1a", 0.2578, 0.3506, 0.6272], ["O", "1a", 0.3657, 0.681, 0.1657], ["O", "1a", 0.3533, 0.9614, 0.9479], ["O", "1a", 0.4094, 0.8444, 0.5642], ["O", "1a", 0.5364, 0.256, 0.1753], ["O", "1a", 0.5798, 0.5974, 0.8576], ["O", "1a", 0.5673, 0.4993, 0.4459], ["O", "1a", 0.6667, 0.1195, 0.5116], ["O", "1a", 0.7178, 0.8383, 0.1839], ["O", "1a", 0.7033, 0.9432, 0.8522], ["O", "1a", 0.8563, 0.2843, 0.8597], ["O", "1a", 0.9132, 0.2711, 0.2247], ["O", "1a", 0.9069, 0.4335, 0.5476], ["O", "1a", 1.02, 0.6583, 0.8346], ["O", "1a", 1.0519, 0.7246, 0.3853]], "relaxed_in": "r²SCAN", "starting_structure": "a calculated one from the Materials Project", "slab": {"atoms": 156, "thickness_A": 19.1, "surface_cell": {"a": 7.05, "b": 16.57, "gamma": 88.6}}}, "ground_state": {"method": "r²SCAN", "program": "dft", "energy_above_hull_meV_per_atom": 18, "magnetic_order": "none"}, "notes_on_the_results": {"notes": ["As cut, the slab has an electric field inside, from a polar cut or from charge that passes between its sides, and it wasn't relaxed. Another termination of this face needn't have one. Such a field tilts a slab's levels, and makes its energy depend on its thickness. So its figures are unreliable, and none is given as a value.", "The remaining notes are on the crystal's structure and ground state.", "The crystal's relaxation moved far from the starting structure.", "Another structure of this formula, one built by analogy in space group P-1, lies 18 meV per atom below the crystal."], "on_the_method": {"known_error": "None applies, since it gives no value."}}, "run_times": {"this_property": ["The learned potential PET-OMat, first guess at the structure, which DFT may not use (26 atoms): 12 s on 4 vCPUs (AMD EPYC).", "The learned potential PET-OMat, screening and relaxations of candidate slabs, 6 runs (at most 128 atoms): from 3.0 min (1 face) to 12 min (14 faces) on 16 vCPUs, summing to 36 min.", "r²SCAN single point, 19 runs: from 8 s (26 atoms, 45 k-points) to 15 min (156 atoms, 32 k-points, cell with vacuum) on 16 vCPUs, summing to 56 min.", "r²SCAN single point (26 atoms, 30 k-points): 29 s on 4 vCPUs (AMD EPYC).", "r²SCAN single point with band energies, 2 runs (26 atoms, bands at 1 k-point): 18 s (16 k-points) and 29 s (3×3×3 k-mesh) on 4 vCPUs (AMD EPYC).", "HSE06 single point with band energies (26 atoms, 16 k-points, bands at 1 k-point): 63 s on 16 vCPUs (AMD EPYC).", "Together these used 25 vCPU-hours.", "These runs were for 8 cuts of its faces together."]}}